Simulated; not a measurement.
{"subject": "Diffusion of one Mo adatom on one layer of pseudomorphic Mo on Ta(110)", "series": ["Adatoms on one layer of pseudomorphic Mo on Ta(110), in which the adatom changes", "Mo adatoms on Ta(110), with a pseudomorphic cap beneath them, in which the cap changes"], "substrate": "The cell has Mo₁₆Ta₄₈ and one adatom, in 11.41 × 11.41 Å at 109°, and is 22.5 Å high. It was cut from the bcc crystal (a = 3.294 Å in r²SCAN+rVV10), with close-packed rows along x, and its lowest 32 atoms are held. The added element's arrangement is a chosen model, begun on the sites that continue the metal's own stacking, and wasn't compared with others, such as mixed, clustered or misfitted ones. The clean slab was relaxed in each semilocal method, also from one random shake, which found nothing lower by over 0.02 eV. No other reconstruction was tried, whatever the real face does.", "method": {"r²SCAN+rVV10": "Plane-wave PAW in the DFT code, with a cutoff of 450 eV (the middle of a smooth one), 3 × 3 k-points centred on Γ, Gaussian smearing of 0.15 eV extrapolated to zero, and a dipole correction. Sites and saddles were run without spin, unless a test of each found a lower magnetic state. Each site and saddle is converged to 0.03 eV/Å on DFT's own forces, and each saddle's DFT curvature along its path is negative or nearly zero, unless a doubt says otherwise. Forces had an SCF tolerance of 1e-6 eV an atom, which is looser than the default. Each energy had the default, and the program's search for lower electronic states.", "PBEsol": "Converged in the same way at its own lattice constant (-0.4%), with a cutoff of 420 eV. Its points began at r²SCAN+rVV10's, and it had no search of its own for other sites or paths.", "RPBE": "Converged in the same way at its own lattice constant (+1.4%), with a cutoff of 420 eV. Its points began at r²SCAN+rVV10's, and it had no search of its own for other sites or paths.", "search": "The learned potential PET-MAD-S v1.6.0 and then PET-OMat-S v1.0.0, corrected to this case's 19 r²SCAN+rVV10 points, proposed the structures. From 6 unlike places it found 1 site and traced 2 paths between sites, and 1 exchange with one surface atom, of which DFT followed the lowest if it came within about 0.6 eV of the hops. Every energy here is DFT's, but which sites a saddle joins, and the stability of each point in other directions, rest on that corrected potential.", "left_out": "The energies have no zero-point or thermal part, and no spin–orbit coupling. The cell is neutral, and the surface has no defects but those named."}, "known_errors": ["No measurement on a strained, capped, alloyed or partly covered metal was compared. Against 87 measured barriers on flat faces, mostly of metals, r²SCAN+rVV10's median error is 26% (0.08 eV), more often too high than too low, which misses our mark of 20%. Between cases that share an adatom or a substrate and differ by over 0.1 eV, it has the right order in 169 of 186 pairs, with a mean error of 47% of the mean difference. The measurements have errors too, and those of different laboratories sometimes differ severalfold. On the 67 that all three have, the median errors are 25% in r²SCAN+rVV10, 26% in PBEsol and 19% in RPBE.", "Against 26 measured adsorption energies of metal atoms, nearly all on metals, r²SCAN+rVV10's median error is 26% (0.53 eV; always guessing the measured median gives 15%), and it binds too strongly in 21. That misses our mark of 10%.", "A harder search from other starts, begun on another potential, was made for 24 random cases of this sort. It changed none of 31 barriers by over 0.03 eV, and 2 more had a value in only one of the searches. Rearranged structures are only met by chance, and it met one over 0.1 eV below the usual search's lowest in 1 of those cases. In one its lowest site was 1.6 eV (20%) higher.", "In 15 random cases on flat metals, two more layers with a finer k-mesh and more vacuum changed barriers by a mean of 0.01 eV (2% of their mean size) and at most 0.03 eV, and adsorption energies by a mean of 0.04 eV (1% or less of their mean size) and at most 0.14 eV. In 1 case the larger cell gave no barrier. In one more the two cells' lowest sites were unlike structures, 2.8 eV apart.", "In 11 random cases on flat metals, a wider cell changed barriers by a mean of 0.01 eV (3% of their mean size) and at most 0.07 eV, and adsorption energies by a mean of 0.04 eV (1% of their mean size) and at most 0.11 eV. In one more the two cells' lowest sites were unlike structures, 1.1 eV apart."], "meanings": "An adsorption energy is from the clean slab and the free atom, and is negative where the atom binds. A barrier for hopping is the highest saddle on the lowest route that was found from the adatom's lowest site to a copy of it, less that site's energy. A structure counts as rearranged, and not as a site, if an atom of the slab has left its place, or if the adatom lies over 2 Å below where it would touch the slab from above (by covalent radii). In an exchange the adatom takes a surface atom's place, and that atom becomes the adatom. Its barrier also counts from the lowest site.", "energies_eV": {"barrier for hopping, in the easiest direction": {"r²SCAN+rVV10": 0.672, "PBEsol": 0.69, "RPBE": 0.63}, "barrier for exchange with a surface atom": {"r²SCAN+rVV10": 1.33, "PBEsol": 1.271, "RPBE": 1.287}, "adsorption energy": {"r²SCAN+rVV10": -4.714, "PBEsol": -5.791, "RPBE": -4.579}}, "agreement_between_methods": ["The barrier for hopping spans 0.060 eV among these 3 methods, or 9% of their mean size.", "The adsorption energy spans 1.212 eV among these 3 methods, or 24% of their mean size.", "Of the easiest hop and exchange, the easiest hop is lower in r²SCAN+rVV10, PBEsol and RPBE.", "They agree on the sign of each energy that more than one of them gives."], "rates_per_second": {"about": "At 25, 100, 250 and 400 °C, for crossing one copy of that saddle from the site that its barrier counts from, by transition-state theory with no tunnelling or recrossing. Every method takes r²SCAN+rVV10's prefactors, which treat the adatom alone, on a held slab, as a quantum harmonic oscillator. The prefactors haven't been checked against measurements, and an error of 0.1 eV in a barrier changes a rate 49-fold at 25 °C and 5.6-fold at 400 °C.", "hopping, in the easiest direction": {"prefactor": "1.5e12, 1.5e12, 1.5e12, 1.5e12 (from vibrations of 1.3, 4.2 and 7.2 THz at the site, and 3.8 and 6.9 THz across the saddle)", "r²SCAN+rVV10": "6.5e0, 1.2e3, 4.9e5, 1.4e7", "PBEsol": "3.2e0, 7.1e2, 3.3e5, 1.0e7", "RPBE": "3.3e1, 4.6e3, 1.3e6, 2.8e7", "fastest_over_slowest": "10, 6.5, 3.8, 2.8"}, "exchange with a surface atom": {"prefactor": "1.5e12, 1.5e12, 1.5e12, 1.5e12 (assumed to be that for hopping in the easiest direction, so these rates may be tenfold off or more)", "r²SCAN+rVV10": "4.9e-11, 1.6e-6, 2.3e-1, 1.6e2", "PBEsol": "4.9e-10, 1.0e-5, 8.4e-1, 4.5e2", "RPBE": "2.6e-10, 6.1e-6, 5.9e-1, 3.4e2", "fastest_over_slowest": "9.9, 6.3, 3.7, 2.8"}}, "routes_in_r²SCAN+rVV10": {"barrier for hopping, in the easiest direction": "Routes of this height span the whole plane. On the corrected potential one of them has 1 move, of 2.9 Å, and advances by (2.9, 0.0) Å.", "barrier for exchange with a surface atom": "On the corrected potential the Mo atom that is pushed out ends 3.3 Å from where the adatom was, along [001]."}, "sites_and_saddles_in_r²SCAN+rVV10": {"lowest site": {"place": "a long bridge (the lattice's own site)", "nearest_neighbours_A": "2 Mo at 2.32", "height_over_the_clean_slab's_outermost_atom_A": 1.69, "most_displaced_atom_of_the_slab": "Mo, by 0.11 Å", "adatom's_Bader_charge_e": -0.16, "adatom's_Hirshfeld_moment_muB": 0.0, "change_in_the_work_function_eV": -0.35, "atoms_around_the_adatom_A": "Mo 0.00 0.00 0.00; Mo 0.92 1.31 -1.68; Mo -0.93 -1.30 -1.68; Mo 1.96 -1.38 -1.60; Mo -1.96 1.39 -1.60; Ta 0.00 0.00 -3.83"}, "saddle of the hop": {"energy_over_the_lowest_site_eV": 0.672, "place": "a short bridge", "nearest_neighbours_A": "2 Mo at 2.31", "height_over_the_clean_slab's_outermost_atom_A": 1.76, "most_displaced_atom_of_the_slab": "Mo, by 0.17 Å", "adatom's_Bader_charge_e": -0.1, "adatom's_Hirshfeld_moment_muB": 0.0, "change_in_the_work_function_eV": -0.33, "adatom's_rough_share_of_the_motion_along_the_path": 0.9, "atoms_around_the_adatom_A": "Mo 0.00 0.00 0.00; Mo 0.53 -1.43 -1.73; Mo -0.53 1.43 -1.73; Mo -2.27 -1.24 -1.67; Mo 2.27 1.25 -1.67; Mo -3.35 1.40 -1.73; Mo 3.35 -1.40 -1.73; Ta -1.43 -0.03 -3.83; Ta 1.43 0.03 -3.83"}, "saddle of the exchange": {"energy_over_the_lowest_site_eV": 1.33, "nearest_neighbours_A": "1 Mo at 2.40, 1 Ta at 2.55, 2 Mo at 2.59, 1 Mo at 2.60", "height_over_the_clean_slab's_outermost_atom_A": 0.49, "most_displaced_atom_of_the_slab": "Mo, by 1.39 Å, with its neighbours 1 Mo at 2.40, 1 Ta at 2.55, 2 Mo at 2.59, 1 Mo at 2.60 Å", "adatom's_Bader_charge_e": -0.34, "adatom's_Hirshfeld_moment_muB": 0.0, "change_in_the_work_function_eV": 0.13, "adatom's_rough_share_of_the_motion_along_the_path": 0.38, "atoms_around_the_adatom_A": "Mo 0.00 0.00 0.00; Mo 1.37 1.94 -0.35; Ta 0.26 0.37 -2.51; Mo 2.36 -0.98 -0.45; Mo -1.71 1.89 -0.45; Mo -1.50 -2.12 0.00; Ta 1.10 -2.37 -2.48; Ta -2.60 0.25 -2.48; Ta -1.76 -2.49 -2.51; Ta 3.09 0.32 -2.56; Ta -0.73 3.02 -2.56; Mo 0.21 -4.01 -0.45; Mo -3.85 -1.14 -0.45"}}, "clean_surface": {"work_function_eV": {"r²SCAN+rVV10": 4.53, "PBEsol": 4.52, "RPBE": 4.25}, "top_layer's_d_band_centre_from_the_Fermi_level_eV": {"r²SCAN+rVV10": {"Mo": 0.21}}}, "free_atom": {"moment_muB": {"r²SCAN+rVV10": 6.0, "PBEsol": 6.0, "RPBE": 6.0}}, "run_times": ["r²SCAN+rVV10 relaxation of a bulk metal in the DFT code (1 atoms): 12 s on 8 vCPUs (AMD EPYC).", "r²SCAN+rVV10 relaxation of a clean slab (64 atoms): 757 s on 16 vCPUs (AMD EPYC).", "search for sites and paths on the learned potential PET-MAD-S v1.6.0 (65 atoms): 307 s on 8 vCPUs (AMD EPYC).", "r²SCAN+rVV10 single points that steer the search in the DFT code, 4 runs (65 atoms): 99 to 679 s each on 16 vCPUs (AMD EPYC, Intel Xeon).", "search for sites and paths on the learned potential PET-OMat-S v1.0.0, corrected to the DFT points so far, 2 runs (65 atoms): 104 to 244 s each on 8 vCPUs (AMD EPYC).", "r²SCAN+rVV10 points that settle a minimum, and its search for lower states, in the DFT code (65 atoms): 779 s on 16 vCPUs (AMD EPYC).", "r²SCAN+rVV10 points that settle a saddle, and its search for lower states, in the DFT code, 2 runs (65 atoms): 1,395 to 2,205 s each on 16 vCPUs (AMD EPYC, Intel Xeon).", "r²SCAN+rVV10 single point of a clean slab, with the search for lower states, in the DFT code (64 atoms): 1,065 s on 16 vCPUs (AMD EPYC).", "r²SCAN+rVV10 states of a free atom in the DFT code (1 atoms): 25 s on 8 vCPUs (AMD EPYC).", "r²SCAN+rVV10 single points for the adatom's vibrations in the DFT code, 2 runs (65 atoms): 338 to 347 s each on 16 vCPUs (AMD EPYC).", "PBEsol relaxation of a bulk metal in the DFT code (1 atoms): 8 s on 8 vCPUs (AMD EPYC).", "PBEsol relaxation of a clean slab, 2 runs (64 atoms): 21 to 402 s each on 16 vCPUs (AMD EPYC).", "PBEsol single point of a clean slab, with the search for lower states, in the DFT code (64 atoms): 351 s on 16 vCPUs (AMD EPYC).", "PBEsol states of a free atom in the DFT code (1 atoms): 10 s on 8 vCPUs (AMD EPYC).", "PBEsol points that settle a minimum, and its search for lower states, in the DFT code (65 atoms): 446 s on 16 vCPUs (AMD EPYC).", "PBEsol points that settle a saddle, and its search for lower states, in the DFT code, 2 runs (65 atoms): 392 to 488 s each on 16 vCPUs (AMD EPYC).", "RPBE relaxation of a bulk metal in the DFT code (1 atoms): 9 s on 8 vCPUs (AMD EPYC).", "RPBE relaxation of a clean slab, 2 runs (64 atoms): 42 to 372 s each on 16 vCPUs (AMD EPYC).", "RPBE single point of a clean slab, with the search for lower states, in the DFT code (64 atoms): 581 s on 16 vCPUs (Intel Xeon).", "RPBE states of a free atom in the DFT code (1 atoms): 9 s on 8 vCPUs (AMD EPYC).", "RPBE points that settle a minimum, and its search for lower states, in the DFT code (65 atoms): 471 s on 16 vCPUs (AMD EPYC).", "RPBE points that settle a saddle, and its search for lower states, in the DFT code, 2 runs (65 atoms): 468 to 659 s each on 16 vCPUs (AMD EPYC, Intel Xeon)."]}